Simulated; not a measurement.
{"series": "The ions of Rh(OH)X, in the gas", "what_changes": "the ligand X", "about": "These values are gathered from the members' own records, and the series may have further members that aren't given here. A pair of members is compared in the methods that have both. The methods disagree on it if two put it in opposite orders, each by more than any stated margin, and it's otherwise too close to tell if one is within that margin. Signs are counted likewise. A percentage is null where the mean size is within the margin. Agreement between methods doesn't show that they're right.", "quantities": [{"quantity": "the vertical ionisation energy, in eV", "methods_and_checks": ["Single points in PySCF, in a triple-zeta basis with diffuse functions (quadruple zeta for CCSD(T)), on ωB97X-D3(BJ) structures, with a shared spin–orbit shift and, unless the value is vertical, zero-point energy. A member may never have been made. The check that follows covers only the members that are marked as within it. On 24 measured vertical ionisation energies of transition metals' compounds (d⁰ and d¹⁰ halides and oxides, metallocenes and two carbonyls), ωB97M-V is off by a mean of 0.22 eV (2.3%), which passes the limit of 5% that was set beforehand, as do its trends."], "members": [{"member": "RhF(OH) (X = F)", "note": "In the reference determinant of CCSD(T), RhF(OH)⁺ at the neutral's structure is a mixture of spins (⟨S²⟩ is 2.28, against 2.00 for a pure triplet), which makes CCSD(T) and B2GP-PLYP-D3(BJ) less sure.", "ωB97M-V": 10.15, "PBE0-D3(BJ)": 10.04, "r²SCAN-D4": 9.75, "B2GP-PLYP-D3(BJ)": 10.54, "CCSD(T)": 10.2}, {"member": "RhCl(OH) (X = Cl)", "ωB97M-V": 10.04, "PBE0-D3(BJ)": 9.69, "r²SCAN-D4": 9.35, "B2GP-PLYP-D3(BJ)": 9.93, "CCSD(T)": 9.88}, {"member": "Rh(OH)2 (X = OH, hydroxo)", "ωB97M-V": 9.39, "PBE0-D3(BJ)": 9.27, "r²SCAN-D4": 9.0, "B2GP-PLYP-D3(BJ)": 9.34, "CCSD(T)": 9.39}], "agreement": {"margin": 0.05, "all methods": {"on_each_member's_sign": {"agree": 3, "disagree": 0}, "on_each_pair's_order": {"agree": 3, "disagree": 0}}, "PBE0-D3(BJ) against ωB97M-V": {"on_each_member's_sign": {"agree": 3, "disagree": 0}, "on_each_pair's_order": {"agree": 3, "disagree": 0}, "mean_difference": -0.193, "mean_absolute_difference_as_percent_of_the_mean_size": 2.0, "mean_absolute_difference_in_changes_between_members_as_percent_of_their_mean_size": 31.6}, "r²SCAN-D4 against ωB97M-V": {"on_each_member's_sign": {"agree": 3, "disagree": 0}, "on_each_pair's_order": {"agree": 3, "disagree": 0}, "mean_difference": -0.493, "mean_absolute_difference_as_percent_of_the_mean_size": 5.0, "mean_absolute_difference_in_changes_between_members_as_percent_of_their_mean_size": 39.5}, "B2GP-PLYP-D3(BJ) against ωB97M-V": {"on_each_member's_sign": {"agree": 3, "disagree": 0}, "on_each_pair's_order": {"agree": 3, "disagree": 0}, "mean_difference": 0.0767, "mean_absolute_difference_as_percent_of_the_mean_size": 1.9, "mean_absolute_difference_in_changes_between_members_as_percent_of_their_mean_size": 65.8}, "CCSD(T) against ωB97M-V": {"on_each_member's_sign": {"agree": 3, "disagree": 0}, "on_each_pair's_order": {"agree": 3, "disagree": 0}, "mean_difference": -0.0367, "mean_absolute_difference_as_percent_of_the_mean_size": 0.7, "mean_absolute_difference_in_changes_between_members_as_percent_of_their_mean_size": 27.6}}}, {"quantity": "the adiabatic ionisation energy, in eV", "methods_and_checks": ["Single points in PySCF, in a triple-zeta basis with diffuse functions (quadruple zeta for CCSD(T)), on ωB97X-D3(BJ) structures, with a shared spin–orbit shift and, unless the value is vertical, zero-point energy. A member may never have been made. Each ion has the lowest form that any start reached. Other isomers weren't searched for, and may lie lower. The check that follows covers only the members that are marked as within it. On 23 measured adiabatic ionisation energies of transition metals' compounds (small oxides, carbonyls, Cp compounds and three monofluorides), ωB97M-V is off by a mean of 0.22 eV (2.9%), which passes the limit of 5% that was set beforehand, as do its trends."], "members": [{"member": "RhF(OH) (X = F)", "ωB97M-V": 9.92, "PBE0-D3(BJ)": 9.82, "r²SCAN-D4": 9.64, "B2GP-PLYP-D3(BJ)": 9.87, "CCSD(T)": 9.95}, {"member": "RhCl(OH) (X = Cl)", "ωB97M-V": 9.8, "PBE0-D3(BJ)": 9.64, "r²SCAN-D4": 9.37, "B2GP-PLYP-D3(BJ)": 9.58, "CCSD(T)": 9.66}, {"member": "Rh(OH)2 (X = OH, hydroxo)", "note": "The triplet of Rh(OH)2⁺ lies too close to its singlet to be sure of its spin.", "ωB97M-V": 9.16, "PBE0-D3(BJ)": 9.16, "r²SCAN-D4": 8.92, "B2GP-PLYP-D3(BJ)": 9.01, "CCSD(T)": 9.01}], "agreement": {"margin": 0.05, "all methods": {"on_each_member's_sign": {"agree": 3, "disagree": 0}, "on_each_pair's_order": {"agree": 3, "disagree": 0}}, "PBE0-D3(BJ) against ωB97M-V": {"on_each_member's_sign": {"agree": 3, "disagree": 0}, "on_each_pair's_order": {"agree": 3, "disagree": 0}, "mean_difference": -0.0867, "mean_absolute_difference_as_percent_of_the_mean_size": 0.9, "mean_absolute_difference_in_changes_between_members_as_percent_of_their_mean_size": 21.1}, "r²SCAN-D4 against ωB97M-V": {"on_each_member's_sign": {"agree": 3, "disagree": 0}, "on_each_pair's_order": {"agree": 3, "disagree": 0}, "mean_difference": -0.317, "mean_absolute_difference_as_percent_of_the_mean_size": 3.3, "mean_absolute_difference_in_changes_between_members_as_percent_of_their_mean_size": 25.0}, "B2GP-PLYP-D3(BJ) against ωB97M-V": {"on_each_member's_sign": {"agree": 3, "disagree": 0}, "on_each_pair's_order": {"agree": 3, "disagree": 0}, "mean_difference": -0.14, "mean_absolute_difference_as_percent_of_the_mean_size": 1.5, "mean_absolute_difference_in_changes_between_members_as_percent_of_their_mean_size": 22.4}, "CCSD(T) against ωB97M-V": {"on_each_member's_sign": {"agree": 3, "disagree": 0}, "on_each_pair's_order": {"agree": 3, "disagree": 0}, "mean_difference": -0.0867, "mean_absolute_difference_as_percent_of_the_mean_size": 1.1, "mean_absolute_difference_in_changes_between_members_as_percent_of_their_mean_size": 23.7}}}, {"quantity": "the adiabatic electron affinity, in eV", "methods_and_checks": ["Single points in PySCF, in a triple-zeta basis with diffuse functions (quadruple zeta for CCSD(T)), on ωB97X-D3(BJ) structures, with a shared spin–orbit shift and, unless the value is vertical, zero-point energy. A member may never have been made. Each ion has the lowest form that any start reached. Other isomers weren't searched for, and may lie lower. The check that follows covers only the members that are marked as within it. On 36 measured adiabatic electron affinities of transition metals' compounds (mostly oxides and carbonyls, with only two halides), ωB97M-V is off by a mean of 0.20 eV (9.8%), which passes the limit of 12% that was set beforehand, as do its trends."], "members": [{"member": "RhF(OH) (X = F)", "ωB97M-V": 2.2, "PBE0-D3(BJ)": 2.11, "r²SCAN-D4": 2.24, "B2GP-PLYP-D3(BJ)": 2.32, "CCSD(T)": 2.38}, {"member": "RhCl(OH) (X = Cl)", "ωB97M-V": 2.62, "PBE0-D3(BJ)": 2.48, "r²SCAN-D4": 2.54, "B2GP-PLYP-D3(BJ)": 2.68, "CCSD(T)": 2.71}, {"member": "Rh(OH)2 (X = OH, hydroxo)", "ωB97M-V": 1.94, "PBE0-D3(BJ)": 1.83, "r²SCAN-D4": 1.95, "B2GP-PLYP-D3(BJ)": 2.06, "CCSD(T)": 2.12}], "agreement": {"margin": 0.05, "all methods": {"on_each_member's_sign": {"agree": 3, "disagree": 0}, "on_each_pair's_order": {"agree": 3, "disagree": 0}}, "PBE0-D3(BJ) against ωB97M-V": {"on_each_member's_sign": {"agree": 3, "disagree": 0}, "on_each_pair's_order": {"agree": 3, "disagree": 0}, "mean_difference": -0.113, "mean_absolute_difference_as_percent_of_the_mean_size": 5.0, "mean_absolute_difference_in_changes_between_members_as_percent_of_their_mean_size": 7.4}, "r²SCAN-D4 against ωB97M-V": {"on_each_member's_sign": {"agree": 3, "disagree": 0}, "on_each_pair's_order": {"agree": 3, "disagree": 0}, "mean_difference": -0.01, "mean_absolute_difference_as_percent_of_the_mean_size": 1.9, "mean_absolute_difference_in_changes_between_members_as_percent_of_their_mean_size": 17.6}, "B2GP-PLYP-D3(BJ) against ωB97M-V": {"on_each_member's_sign": {"agree": 3, "disagree": 0}, "on_each_pair's_order": {"agree": 3, "disagree": 0}, "mean_difference": 0.1, "mean_absolute_difference_as_percent_of_the_mean_size": 4.4, "mean_absolute_difference_in_changes_between_members_as_percent_of_their_mean_size": 8.8}, "CCSD(T) against ωB97M-V": {"on_each_member's_sign": {"agree": 3, "disagree": 0}, "on_each_pair's_order": {"agree": 3, "disagree": 0}, "mean_difference": 0.15, "mean_absolute_difference_as_percent_of_the_mean_size": 6.7, "mean_absolute_difference_in_changes_between_members_as_percent_of_their_mean_size": 13.2}}}, {"quantity": "the peak of the total cross section for ionisation by electrons, in Å²", "methods_and_checks": ["The binary-encounter-Bethe (BEB) model, on PySCF's Hartree–Fock orbitals with its threshold moved to DFT's ionisation energy, or on G₀W₀'s levels from ωB97X-D3(BJ). Both have core potentials beyond Ne. On 1 measured peak cross section of a transition metal's compound, BEB on Hartree–Fock's levels is off by 0.30 Å² (2.0%), but that is too few to judge."], "members": [{"member": "RhF(OH) (X = F)", "BEB on Hartree–Fock's levels": 7.24, "BEB on G₀W₀'s levels": 9.08}, {"member": "RhCl(OH) (X = Cl)", "BEB on Hartree–Fock's levels": 9.5, "BEB on G₀W₀'s levels": 11.4}, {"member": "Rh(OH)2 (X = OH, hydroxo)", "BEB on Hartree–Fock's levels": 8.38, "BEB on G₀W₀'s levels": 10.5}], "agreement": {"BEB on G₀W₀'s levels against BEB on Hartree–Fock's levels": {"on_each_member's_sign": {"agree": 3, "disagree": 0}, "on_each_pair's_order": {"agree": 3, "disagree": 0}, "mean_difference": 1.95, "mean_absolute_difference_as_percent_of_the_mean_size": 23.3, "mean_absolute_difference_in_changes_between_members_as_percent_of_their_mean_size": 12.4}}}, {"quantity": "the mean static electronic polarisability, in Å³", "methods_and_checks": ["ωB97M-V without its VV10 term, in PySCF, with all electrons in x2c-TZVPPall and diffuse functions. The polarisability is the electronic part alone, from the dipole in small static fields. The check that follows covers only the members that are marked as within it. On 16 measured polarisabilities (of hydrides, halides, three metallocenes and OsO4), ωB97M-V is off by a mean of 0.31 Å³ (3.6%), which passes the limit of 6% that was set beforehand, as do its trends."], "members": [{"member": "RhF(OH) (X = F)", "ωB97M-V": 5.58}, {"member": "RhCl(OH) (X = Cl)", "ωB97M-V": 8.26}, {"member": "Rh(OH)2 (X = OH, hydroxo)", "ωB97M-V": 6.76}]}]}